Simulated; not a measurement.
{"formula": "NbS2", "space_group": "R3m", "property": "a calculation that gave no result", "of": {"calculation": "the phonons' Boltzmann equation", "settings": {"functional": "r2SCAN", "temperature": 300, "grain": 100}}, "method": {"name": "the phonons' Boltzmann equation, for the crystal as relaxed in r²SCAN+rVV10", "program": "dft"}, "notes": ["The remaining notes are on the crystal's structure and ground state.", "r²SCAN+rVV10 can choose the wrong magnetic order, or give one to a crystal that really has none."], "caution": "The crystal's structure or ground state is in some doubt; see the notes after the results.", "structure": {"cell": {"a": 3.34, "c": 18.384}, "sites": [["Nb", "3a", 0, 0, 0], ["S", "3a", 0, 0, 0.2487], ["S", "3a", 0, 0, 0.4183]], "relaxed_in": "r²SCAN+rVV10", "starting_structure": "a calculated one from the Materials Project"}, "ground_state": {"method": "r²SCAN+rVV10", "program": "dft", "energy_above_hull_meV_per_atom": 0, "magnetic_order": "antiferromagnetic"}, "notes_on_the_results": {"notes": ["The conductivity isn't settled, since in 2 of the first 2 pairs of displaced supercells the electrons settled with other magnetic moments than the crystal's at rest.", "The remaining notes are on the crystal's structure and ground state.", "In its magnetic order, a distortion shifts atoms by up to 0.01 Å, which is averaged out in the structure that is given.", "Calculated moments can open a gap as narrow as this crystal's in one that is really a metal, as r²SCAN's do in TaSe₂, though a real gap may also be wider."]}, "run_times": {"this_calculation": ["Drawing of randomly displaced supercells: 1 s on 4 vCPUs (AMD EPYC).", "r²SCAN+rVV10 single point, 4 runs (spin-polarised): from 2.2 min (36 atoms, 12 k-points) to 36 min (60 atoms, 2×2×2 k-mesh) on 16 vCPUs, summing to 74 min.", "Together these used 20 vCPU-hours."]}}